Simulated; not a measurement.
{"formula": "C8H12F6N3P", "space_group": "P-1", "property": "band gap", "method": {"name": "HSE06, without phonons or spin–orbit coupling, but for the values that name the coupling", "program": "dft", "known_error": "In our tests on crystals of molecules or rare-gas atoms, HSE06's gap was 2 to 4.6 eV narrower than our G₀W₀'s and 3.8 narrower than one measured band gap, though 0.3 above one edge of absorption."}, "notes": ["HSE06's band edges were sought on its k-mesh, at points where the ground state's bands lie at or near their edges, and where its own levels pointed to a narrower gap. So a place that symmetry doesn't fix is usually taken from those bands, and is only rough.", "Coordinates of k are in the reciprocal axes of the conventional cell."], "structure": {"cell": {"a": 7.845, "b": 7.888, "c": 9.297, "alpha": 87.57, "beta": 86.11, "gamma": 76.19}, "sites": [["C", "2i", 0.0017, 0.2937, 0.1206], ["C", "2i", 0.1075, 0.7221, 0.7384], ["C", "2i", 0.1975, 0.2573, 0.1416], ["C", "2i", 0.2915, 0.6872, 0.768], ["C", "2i", 0.3004, 0.9995, 0.3026], ["C", "2i", 0.315, 0.9421, 0.0717], ["C", "2i", 0.3693, 0.7885, 0.1461], ["C", "2i", 0.4018, 0.7039, 0.4095], ["H", "2i", 0.0236, 0.7931, 0.9594], ["H", "2i", 0.0401, 0.573, 0.9218], ["H", "2i", 0.07, 0.8524, 0.6884], ["H", "2i", 0.0901, 0.6283, 0.6606], ["H", "2i", 0.2256, 0.3296, 0.2306], ["H", "2i", 0.2674, 0.2939, 0.0444], ["H", "2i", 0.2797, 0.068, 0.4025], ["H", "2i", 0.302, 0.9709, 0.9582], ["H", "2i", 0.3057, 0.624, 0.4213], ["H", "2i", 0.3988, 0.7772, 0.5064], ["H", "2i", 0.4148, 0.6562, 0.111], ["H", "2i", 0.4669, 0.3774, 0.6119], ["P", "2i", 0.1229, 0.2281, 0.6803], ["N", "2i", 0.2727, 0.0719, 0.1717], ["N", "2i", 0.3588, 0.8279, 0.2896], ["N", "2i", 0.4366, 0.6579, 0.7975], ["F", "2i", 0.0134, 0.1421, 0.575], ["F", "2i", 0.0512, 0.6231, 0.2775], ["F", "2i", 0.0742, 0.1045, 0.8127], ["F", "2i", 0.1735, 0.3492, 0.5469], ["F", "2i", 0.2342, 0.3127, 0.7857], ["F", "2i", 0.2987, 0.0774, 0.6388]], "relaxed_in": "r²SCAN+rVV10", "starting_structure": "a measured one from the Crystallography Open Database"}, "values": {"band_gap_eV": 6.1, "gap_type": "indirect, but nearly direct", "valence_top_at": "zone-boundary point k = (0.5, 0, 0.5)", "conduction_bottom_at": "zone-boundary point k = (0, 0.5, 0.5)", "least_direct_gap_eV": 6.12, "least_direct_gap_at": "near k = (0.31, 0.49, 0.29)", "band_gap_with_spin_orbit_eV": 6.1}, "ground_state": {"method": "r²SCAN+rVV10", "program": "dft", "energy_above_hull_meV_per_atom": 169, "band_gap_eV": 5.15, "magnetic_order": "none"}, "notes_on_the_results": {"notes": ["Spin–orbit coupling doesn't change the gap in r²SCAN on this structure, and so is taken not to change HSE06's.", "The remaining notes are on the crystal's structure and ground state.", "Its volume ends 7% smaller than in the measured structure from which it began. The calculation leaves out thermal and zero-point expansion."]}, "run_times": {"this_property": ["HSE06 single point with band energies (60 atoms, 12 k-points, bands at 7 k-points): 72 s on 16 vCPUs (Intel Xeon).", "r²SCAN single point, 2 runs (60 atoms): 12 s (3×3×3 k-mesh) and 25 s (80 k-points) on 16 vCPUs (Intel Xeon).", "r²SCAN single point with band energies, 2 runs (60 atoms, 3×3×3 k-mesh): 17 s (bands at 55 k-points) and 43 s (bands at 107 k-points) on 16 vCPUs.", "r²SCAN+SOC single point with band energies (60 atoms, 3×3×3 k-mesh, with a search for the band edges over many further k-points): 47 s on 16 vCPUs (Intel Xeon).", "Together these used 58 vCPU-minutes.", "Of these, the runs added for a study of the band edges with spin–orbit coupling (methods run: r²SCAN, r²SCAN+SOC) used 38 vCPU-minutes.", "A calculation may also rest on runs that weren't added for it."]}}